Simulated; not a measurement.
{"material": "perovskite CaTiO₃ with 6 La for Ca and 6 Al for Ti in 8 formula units, with its cations in a quasi-random order, stress-free", "wanted": "its permittivity, soft modes and gap, as a capacitor's dielectric", "series": ["perovskite CaTiO₃ with n times 1 La for Ca and 1 Al for Ti, with its cations in a quasi-random order, stress-free: the share changes", "perovskite ATiO₃ with 6 La for A and 6 Al for Ti in 8 formula units, with its cations in a quasi-random order, stress-free: A changes", "perovskite CaTiO₃ with 6 M for Ca and 6 Al for Ti in 8 formula units, with its cations in a quasi-random order, stress-free: M changes"], "method": "Plane-wave PAW DFT in VASP 6.6.1 (a patched build, r10), at 0 K and without spin, in a neutral periodic cell, Ca₂La₆Ti₂Al₆O₂₄. It has a cutoff of 600 eV, mostly the GW potentials, a correction for Pulay stress, and 8 k-points, moved a quarter of a step off Γ. Its cations' order is the one in that cell whose pair correlations are nearest to a random alloy's. The learned potential PET-MAD searched for distortions from 34 shaken starts, and PBEsol relaxed its lowest 2 minima and went on from the lowest. As the cell repeats, its remaining Ca and Ti atoms form endless rows of sites under 4 Å apart. Each functional relaxed the atoms and the lattice itself, and went on downhill wherever a vibration at Γ was unstable, alone or with a strain, whose stiffness was taken from the learned potential. So only distortions with this cell's period were tried. Force constants are by central differences: along all 117 directions in PBEsol, and along the soft and polar ones (12 in r²SCAN+rVV10 and 13 in the LDA) in the others, with PBEsol's between the rest. Optical permittivities and Born charges are by perturbation theory, which VASP doesn't have for meta-GGAs. So each permittivity that is labelled r²SCAN+rVV10 has that functional's structure and forces, but PBEsol's optical part and Born charges on that structure. For fields of 1 MV/cm, the atoms are relaxed at fixed strain under the field's forces on their zero-field Born charges, with the symmetry that the field leaves. Gaps are on a finer mesh through Γ. A hybrid's is for the r²SCAN+rVV10 structure, as PBEsol's gap there plus the hybrid's change from it on a coarse mesh. The dielectric-dependent hybrid is PBE0 with its share of exact exchange set to 1 over PBEsol's mean optical permittivity there.", "definitions": "Permittivities are relative and at fixed strain, for one domain with classical ions at 0 K, and have no part from moving walls, hopping defects or carriers. a, b and c are the conventional axes of the ideal perovskite structure, as this cell deforms them. Where it shears them, values along a, b and c are along the three perpendicular directions that lie nearest to them. A mean is a third of the trace. A numerical range is for every force constant being 0.1 eV/Å² stiffer or softer, and a permittivity is given as over a value where a direction that carries a dipole is too flat to resolve. The permittivity between two fields is the change in electric displacement over the change in field, each applied to the relaxed cell. An axis's soft mode is the lowest transverse vibration that gives at least a tenth of the ions' permittivity along it, or else the one that gives most. Where several give about a tenth, a slight change in the forces can change which that is. A negative frequency is an imaginary one. A polar distortion is one that allows a polarisation which the ions on their ideal sites wouldn't, and may be only a dopant's off-centring. Shifts are from the nearest ideal sites, less the anions' mean shift. Their polarisation has no part from the electrons, and includes that of the atoms that move around a dopant or vacancy, which isn't ferroelectricity. Space groups hold within 0.012 Å, and coordinations are Hoppe's effective ones. A cell's framework is the bonds of the cations on Ti's sites, up to 1.3 times each one's mean length. The cell counts as its phase while it keeps most of the ideal framework's bonds, gains few others, and keeps roughly its shape, so it may be tilted, distorted, or rebuilt around a dopant.", "known_errors": ["Against measurements, where the first method is judged by marks that were set beforehand. In these checks alone, a cell with any polar distortion counts as having a 1/ε of 0, since none of the measured crystals is ferroelectric.", "1/ε of zirconates, hafnates, scandates and like perovskites at room temperature, in r²SCAN+rVV10, PBEsol and the LDA: 22 values are off by a mean 10%, 13% and 11%, or with signs −2.5%, −8% and −2.3% (mark 20%). That passes.", "1/ε between undoped oxides or their axes, in r²SCAN+rVV10, PBEsol and the LDA: 20 changes are off by 23%, 24% and 26% of their mean size (mark 50%); the sign is right in 20, 20 and 20 of 20 (mark 80%). That passes. Scored again afterwards, with each polar cell's own permittivity: 20 changes are off by 24%, 26% and 26% of their mean size; the sign is right in 20, 19 and 20 of 20.", "1/ε with doping or alloying, in rutile, perovskites and MgO, where Al in rutile has only a sign, in r²SCAN+rVV10, PBEsol and the LDA: 7 changes are off by 132%, 122% and 136% of their mean size (mark 50%); the sign is right in 8, 5 and 7 of 10 (mark 80%). That misses. Scored again afterwards, with each polar cell's own permittivity: 7 changes are off by 62%, 72% and 63% of their mean size; the sign is right in 8, 6 and 7 of 10.", "The permittivity in a field has no check against measurements for such oxides.", "Undoped oxides' soft modes at room temperature, in r²SCAN+rVV10, PBEsol and the LDA: 11 values are off by a mean 17%, 27% and 15%, or with signs −14%, −27% and −9% (mark 15%). That misses.", "Undoped oxides' lattice constants at room temperature, in r²SCAN+rVV10, PBEsol and the LDA: 12 values are off by a mean 0.2%, 0.3% and 1.2%, or with signs −0.2%, −0.3% and −1.2% (mark 0.5%). That passes.", "Undoped oxides' optical permittivity, which for the first method is PBEsol's on its structure, in r²SCAN+rVV10, PBEsol and the LDA: 7 values are off by a mean 15%, 16% and 15%, or with signs 15%, 16% and 15% (mark 10%). That misses.", "Undoped oxides' gaps, mostly optical ones, in HSE06, the dielectric-dependent hybrid, r²SCAN+rVV10, PBEsol and the LDA: 18 values are off by a mean 8%, 6%, 29%, 42% and 40%, or with signs −2.6%, 3.0%, −29%, −42% and −40% (mark 10%); 11 changes are off by 38%, 20%, 38%, 48% and 43% of their mean size (mark 50%); the sign is right in 10, 11, 10, 9 and 10 of 11 (mark 80%). That passes.", "Undoped CaTiO₃'s permittivity in r²SCAN+rVV10 is about 290 to 590 along its axes, against a measured 170 at room temperature (quoted by Železný and others).", "A ferroelectric cell's permittivity is that of one frozen domain. So a dopant or strain that makes it more polar can lower it here, and yet raise it at room temperature, by bringing the Curie point nearer. No such permittivity has a check against measurements.", "A finer k-mesh moved a soft mode's force constant by up to 0.1 eV/Å² in rutile, anatase and SrTiO₃, which is about 3% of a permittivity of 100, and 30% of one of 1,000. Equivalent axes can differ by as much. Four cases were repeated whole on finer meshes, which moved their gaps by under 1%.", "In the first 63 repeats in Quantum ESPRESSO, with other potentials, PBEsol's 1/ε differed by a median 3%. Soft crystals differed more: KTaO₃'s permittivity was about 330 here and 2,500 there, and BaO's 109 and 75.", "A doped cell is one arrangement, and not an average over them. So the arrangement, and the cell's shape, can decide the sign of a change, and of a trend with the share.", "The learned potential slightly favours polar forms. Of the first 135 cells that were searched again from another seed, two ended lower, by 1 and 4 meV per formula unit. "], "static_permittivity_along_a_b_c": {"r²SCAN+rVV10": [29.7, 36.9, 29.7], "PBEsol": [32.4, 41.0, 32.4], "LDA": [30.1, 37.1, 30.1]}, "mean_static_permittivity": {"r²SCAN+rVV10": 32.1, "PBEsol": 35.3, "LDA": 32.5}, "principal_static_permittivities": {"r²SCAN+rVV10": [25.0, 34.5, 36.9], "PBEsol": [25.7, 39.1, 41.0], "LDA": [24.4, 35.9, 37.1]}, "optical_permittivity_along_a_b_c": {"PBEsol on the r²SCAN+rVV10 structure": [4.99, 5.03, 4.99], "PBEsol": [4.97, 5.0, 4.97], "LDA": [4.96, 5.0, 4.96]}, "along b (the most polarisable axis in PBEsol)": {"static_permittivity's_numerical_range": {"r²SCAN+rVV10": [36.1, 37.7], "PBEsol": [40.0, 42.0], "LDA": [36.3, 38.0]}, "permittivity_between_fields_of_±1_MV_per_cm": {"r²SCAN+rVV10": 37.0, "PBEsol": 40.8, "LDA": 37.2}, "polarisation_gained_in_each_field_uC_per_cm2": {"r²SCAN+rVV10": [3.19, 3.19], "PBEsol": [3.53, 3.53], "LDA": [3.2, 3.2]}, "energy_stored_in_each_field_J_per_cm3": {"r²SCAN+rVV10": [1.6, 1.6], "PBEsol": [1.77, 1.77], "LDA": [1.61, 1.61]}}, "soft_mode_along_a_b_c_per_cm": {"r²SCAN+rVV10": [162, 166, 162], "PBEsol": [152, 159, 152], "LDA": [161, 166, 161]}, "its_share_of_the_ions'_permittivity": {"r²SCAN+rVV10": [0.32, 0.52, 0.32], "PBEsol": [0.29, 0.53, 0.29], "LDA": [0.29, 0.47, 0.29]}, "the_cell's_lowest_and_highest_optical_vibration_per_cm": {"PBEsol": [31, 795]}, "gap_eV": {"r²SCAN+rVV10": 3.17, "PBEsol": 2.83, "LDA": 2.84, "HSE06": 4.37, "dielectric-dependent hybrid": 4.66}, "dielectric-dependent_hybrid's_share_of_exact_exchange": 0.2, "space_group": {"r²SCAN+rVV10": "Amm2, barely polar", "PBEsol": "Amm2, barely polar", "LDA": "Amm2, barely polar"}, "a_b_c_A": {"r²SCAN+rVV10": [3.8, 3.787, 3.8], "PBEsol": [3.798, 3.782, 3.798], "LDA": [3.766, 3.749, 3.766]}, "angles_deg": {"r²SCAN+rVV10": [90.0, 90.1, 90.0], "PBEsol": [90.0, 90.1, 90.0], "LDA": [90.0, 90.1, 90.0]}, "volume_per_formula_unit_A3": {"r²SCAN+rVV10": 54.68, "PBEsol": 54.54, "LDA": 53.19}, "mean_polar_shift_of_Ti_along_a_b_c_A": {"r²SCAN+rVV10": [0.059, 0.0, -0.059], "PBEsol": [0.056, 0.0, -0.056], "LDA": [0.057, 0.0, -0.057]}, "polarisation_of_the_ions'_shifts_by_formal_charges_uC_per_cm2": {"r²SCAN+rVV10": 0.6, "PBEsol": 0.4, "LDA": 0.4}, "mean_angle_at_the_anions_that_join_octahedra_deg": {"r²SCAN+rVV10": 167.0, "PBEsol": 165.4, "LDA": 165.9}, "what_explains_them_in_r²SCAN+rVV10": {"by_element": {"Ca": {"mean_bond_A": 2.615, "shortest_bond_A": 2.433, "coordination": 10.2, "largest_shift_A": 0.17, "mean_PBEsol_born_charge_along_a_b_c_e": [2.84, 2.53, 2.84]}, "La": {"mean_bond_A": 2.623, "shortest_bond_A": 2.422, "coordination": 10.6, "largest_shift_A": 0.11, "mean_PBEsol_born_charge_along_a_b_c_e": [4.33, 4.29, 4.33]}, "Al": {"mean_bond_A": 1.903, "shortest_bond_A": 1.872, "coordination": 6.0, "largest_shift_A": 0.05, "mean_PBEsol_born_charge_along_a_b_c_e": [3.21, 2.93, 3.21]}, "Ti": {"mean_bond_A": 1.932, "shortest_bond_A": 1.888, "coordination": 5.9, "largest_shift_A": 0.08, "mean_PBEsol_born_charge_along_a_b_c_e": [5.19, 6.63, 5.19]}, "O": {"largest_shift_A": 0.42, "mean_PBEsol_born_charge_along_a_b_c_e": [-2.56, -2.57, -2.56]}}, "framework's_bonds": {"ideal": 48, "lost": 0, "new": 0}, "valence_edge": {"over_the_mean_potential_at_the_oxygen_cores_eV": 122.02, "elements'_shares": {"O": 0.95}}, "conduction_edge": {"over_the_mean_potential_at_the_oxygen_cores_eV": 125.19, "elements'_shares": {"Ti": 0.81, "O": 0.15}}}, "changes": {"from": "perovskite CaTiO₃, stress-free", "1000 over the mean static permittivity": {"r²SCAN+rVV10": 29.1, "PBEsol": 28.2, "LDA": 25.6, "methods_agree_on_the_sign": "yes", "note": "In PBEsol this change is only an estimate, since a direction in the cell that it's compared with is too flat to resolve. With a force constant of 0.02 eV/Å² there, 1000 over that cell's permittivity is 0.2, but it could be from 0 to 0.9."}, "the permittivity between fields of ±1 MV/cm along the most polarisable axis": {"r²SCAN+rVV10": -154.0, "PBEsol": -167.2, "LDA": -111.8, "methods_agree_on_the_sign": "yes"}, "the gap, in eV": {"r²SCAN+rVV10": 0.33, "PBEsol": 0.4, "LDA": 0.42, "HSE06": 0.4, "dielectric-dependent hybrid": 0.8, "methods_agree_on_the_sign": "yes"}}, "r²SCAN+rVV10_structure": {"cell_A": [[7.6, 0.0, -0.004], [0.0, 7.573, 0.0], [-0.004, 0.0, 7.6]], "fractional_positions": {"Ca": "0.0153 0.0000 0.9847; 0.0084 0.5000 0.9916", "La": "0.0060 0.0000 0.5085; 0.0049 0.5000 0.5105; 0.4915 0.0000 0.9940; 0.4932 0.0000 0.5068; 0.4895 0.5000 0.9951; 0.4899 0.5000 0.5101", "Al": "0.2476 0.2495 0.2472; 0.2449 0.2502 0.7551; 0.2476 0.7505 0.2472; 0.2449 0.7498 0.7551; 0.7528 0.2495 0.7524; 0.7528 0.7505 0.7524", "Ti": "0.7576 0.2505 0.2424; 0.7576 0.7495 0.2424", "O": "0.2513 0.2364 0.0010; 0.0031 0.2876 0.2527; 0.2178 0.0000 0.2653; 0.2498 0.2622 0.5012; 0.9990 0.2364 0.7487; 0.2615 0.0000 0.7385; 0.2513 0.7636 0.0010; 0.0031 0.7124 0.2527; 0.2851 0.5000 0.2407; 0.2498 0.7378 0.5012; 0.9990 0.7636 0.7487; 0.2367 0.5000 0.7633; 0.7473 0.2876 0.9969; 0.4983 0.2163 0.2495; 0.7891 0.0000 0.2109; 0.7505 0.2163 0.5017; 0.4988 0.2622 0.7502; 0.7347 0.0000 0.7822; 0.7473 0.7124 0.9969; 0.4983 0.7837 0.2495; 0.7152 0.5000 0.2848; 0.7505 0.7837 0.5017; 0.4988 0.7378 0.7502; 0.7593 0.5000 0.7149"}}, "run_times": ["a search with the learned potential PET-MAD, 3 runs (20 to 40 atoms): 93 to 244 s each on 16 vCPUs (AMD EPYC).", "PBEsol relaxation in VASP, 3 runs (40 atoms): 388 to 467 s each on 32 vCPUs (AMD EPYC).", "PBEsol forces on displaced atoms in VASP, 4 runs (40 atoms): 1,303 to 1,883 s each on 32 vCPUs (AMD EPYC, Intel Xeon).", "r²SCAN+rVV10 relaxation in VASP (40 atoms): 1,296 s on 32 vCPUs (Intel Xeon).", "PBEsol permittivity and Born charges by perturbation theory in VASP, 2 runs (40 atoms): 1,154 to 1,548 s each on 32 vCPUs (Intel Xeon).", "r²SCAN+rVV10 forces on displaced atoms in VASP, 3 runs (40 atoms): 1,043 to 1,579 s each on 32 vCPUs (AMD EPYC, Intel Xeon).", "r²SCAN+rVV10 relaxation under constant forces in VASP (40 atoms): 1,083 s on 32 vCPUs (AMD EPYC).", "r²SCAN+rVV10 levels on a fine mesh in VASP (40 atoms): 537 s on 32 vCPUs (AMD EPYC).", "PBEsol relaxation under constant forces in VASP (40 atoms): 295 s on 32 vCPUs (AMD EPYC).", "PBEsol levels on a fine mesh in VASP, 2 runs (40 atoms): 372 to 400 s each on 32 vCPUs (Intel Xeon).", "LDA relaxation in VASP (40 atoms): 326 s on 32 vCPUs (AMD EPYC).", "LDA forces on displaced atoms in VASP, 2 runs (40 atoms): 170 to 838 s each on 32 vCPUs (Intel Xeon).", "LDA permittivity and Born charges by perturbation theory in VASP (40 atoms): 1,250 s on 32 vCPUs (Intel Xeon).", "LDA relaxation under constant forces in VASP (40 atoms): 283 s on 32 vCPUs (AMD EPYC).", "LDA levels on a fine mesh in VASP (40 atoms): 307 s on 32 vCPUs (Intel Xeon).", "HSE06 single point in VASP, 3 runs (20 to 40 atoms): 255 to 961 s each on 32 vCPUs (AMD EPYC).", "dielectric-dependent hybrid single point in VASP (40 atoms): 567 s on 32 vCPUs (Intel Xeon).", "PBEsol relaxation in VASP, 6 runs (20 atoms): 97 to 380 s each on 16 vCPUs (AMD EPYC, Intel Xeon).", "PBEsol forces on displaced atoms in VASP, 4 runs (20 atoms): 582 to 889 s each on 16 vCPUs (AMD EPYC, Intel Xeon).", "r²SCAN+rVV10 relaxation in VASP, 2 runs (20 atoms): 630 to 671 s each on 16 vCPUs (AMD EPYC).", "PBEsol permittivity and Born charges by perturbation theory in VASP, 2 runs (20 atoms): 805 to 872 s each on 16 vCPUs (AMD EPYC).", "r²SCAN+rVV10 forces on displaced atoms in VASP, 5 runs (20 atoms): 498 to 1,066 s each on 16 vCPUs (AMD EPYC, Intel Xeon).", "LDA relaxation in VASP, 2 runs (20 atoms): 141 to 229 s each on 16 vCPUs (AMD EPYC).", "LDA forces on displaced atoms in VASP, 3 runs (20 atoms): 151 to 623 s each on 16 vCPUs (AMD EPYC).", "PBEsol levels on a fine mesh in VASP, 2 runs (20 atoms): 107 to 130 s each on 16 vCPUs (AMD EPYC, Intel Xeon)."]}